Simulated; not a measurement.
{"formula": "BaCuTaSe4", "space_group": "P2_1/m", "property": "surface energy and band edges", "of": {"face": "(1 0 2)", "termination": "Se (out of 3 Se), with Cu at 0.82 Å, Ta at 2.36 Å, Ba at 2.62 Å, Se at 2.77 Å, 2 Se (out of 3 Se) at 2.92 Å and 3 Se at 3.11 Å beneath it as cut"}, "method": {"name": "r²SCAN+rVV10 on a slab, with HSE06 for the band edges that are marked so", "program": "dft", "known_error": "In our tests on ten faces, ionisation energies were on average 0.4 eV off in HSE06 and 0.8 in r²SCAN, and up to 1.1 and 1.7 too low (MgO), and seven faces' affinities 0.3 and 0.4 eV off on average, and up to 0.9 and 1.2; the surface energy is untested."}, "notes": ["The band edges are the crystal's own, and leave out the face's states in the gap.", "The cut isn't flat, but goes round some atoms.", "The cut breaks 8.1 Ba–Se (3.31 to 3.52 Å) and 3.2 Cu–Se (2.43 Å) bonds per nm², besides 1.6 Cu–Ta (2.80 Å) contacts, for the two new faces together.", "The slab is bare and stoichiometric. A learned potential (PET-OMat) chose its cut and starting positions, from which r²SCAN+rVV10 relaxed it, with its middle held. A reconstruction may have been missed.", "The values leave out spin–orbit coupling.", "The remaining notes are on the crystal's structure and ground state.", "r²SCAN+rVV10 puts Cu's and Ag's filled d levels too high, so such a compound's gap is typically 0.6 to 1.1 eV too narrow, and can close."], "caution": "Some of these results are doubtful; see the notes after them.", "structure": {"cell": {"a": 5.617, "b": 7.402, "c": 9.653, "beta": 106.68}, "sites": [["Ba", "2e", 0.1692, 0.25, 0.3516], ["Cu", "2e", 0.1388, 0.25, 0.7855], ["Ta", "2e", 0.6388, 0.25, 0.7871], ["Se", "2e", 0.7805, 0.25, 0.5696], ["Se", "2e", 0.9886, 0.25, 0.9936], ["Se", "4f", 0.3945, 0.5147, 0.7861]], "relaxed_in": "r²SCAN+rVV10", "starting_structure": "a calculated one from the Alexandria database", "slab": {"atoms": 84, "thickness_A": 18.6, "surface_cell": {"a": 7.4, "b": 16.78, "gamma": 90.0}}}, "values": {"surface_energy_J_per_m2": null, "ionisation_energy_eV": 4.98, "electron_affinity_eV": 3.74, "ionisation_energy_hse06_eV": 5.26, "electron_affinity_hse06_eV": 3.53, "gap_at_face_eV": 0.86, "filled_surface_states_above_valence_top_eV": 0.39, "tensile_surface_stress_averaged_over_directions_N_per_m": 0.5, "outer_atoms_move_out_from_slab_middle_A": {"Se": 0.21}}, "ground_state": {"method": "r²SCAN+rVV10", "program": "dft", "energy_above_hull_meV_per_atom": 77, "magnetic_order": "none"}, "notes_on_the_results": {"notes": ["Relaxed in a learned potential, the crystal would itself distort in this face's cell. That may have lowered the surface energy by up to 0.09 J/m², so it isn't given as a value. The slab's free planes may have distorted too, so its other values are less sure."]}, "run_times": {"this_property": ["The learned potential PET-OMat, first guess at the structure, which DFT may not use (14 atoms): 9 s on 4 vCPUs (Intel Xeon).", "The learned potential PET-OMat, screening and relaxations of candidate slabs, 4 runs (at most 128 atoms): from 2.5 min (1 face) to 8.0 min (15 faces) on 16 vCPUs (AMD EPYC), summing to 17 min.", "r²SCAN+rVV10 relaxation in a fixed cell, 6 runs (cell with vacuum): from 48 s (56 atoms, 3 k-points, 8 steps) to 7.6 min (84 atoms, 6 k-points, 9 steps) on 16 vCPUs, summing to 19 min.", "r²SCAN+rVV10 single point, 8 runs: from 14 s (14 atoms, 88 k-points) to 3.7 min (84 atoms, 8 k-points, cell with vacuum) on 16 vCPUs, summing to 10 min.", "r²SCAN+rVV10 single point, 2 runs (14 atoms): 10 s (36 k-points) and 12 s (48 k-points) on 4 vCPUs (AMD EPYC).", "r²SCAN+rVV10 single point with band energies, 3 runs (bands at 14 k-points, cell with vacuum): from 2.7 min (70 atoms, 6 k-points) to 3.7 min (84 atoms, 6 k-points) on 16 vCPUs, summing to 10 min.", "r²SCAN+rVV10 single point with band energies, 2 runs (14 atoms, bands at 1 k-point): 11 s (40 k-points) and 16 s (24 k-points) on 4 vCPUs.", "HSE06 single point with band energies (14 atoms, 40 k-points, bands at 3 k-points): 47 s on 32 vCPUs (Intel Xeon).", "HSE06 single point (56 atoms, 3 k-points, cell with vacuum): 2.9 min on 16 vCPUs (AMD EPYC).", "Together these used 16 vCPU-hours.", "These runs were for 3 cuts of its faces together."]}}